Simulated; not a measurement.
{"formula": "MgFeIrO6", "space_group": "P-31c", "property": "plasma frequency and Fermi velocity", "method": {"name": "r²SCAN+U (U = 2.5 eV on Fe)", "program": "The DFT code and BoltzTraP2 26.3.1", "known_error": "In our tests on 28 metals, its plasma frequencies missed the measured ones by 13% in the median and were mostly too high, most of all in the magnets Fe and FeSn, at 1.7 and 2.6 times the measured."}, "notes": ["BoltzTraP2 interpolated the bands from 390 irreducible k-points. The sums over the Fermi surface are at 300 K, without spin–orbit coupling. The plasma frequency is Drude's, unscreened. All electrons are taken to have one mean free path λ, which isn't calculated. Correlations that make electrons heavier are left out.", "These figures depend on the U, and this method can leave a real Mott insulator metallic.", "These are the figures of the magnetic order that is given, and can change much with that order.", "The remaining notes are on the crystal's structure and ground state.", "The magnetic orders were compared without spin–orbit coupling, which is strong on Ir, and can change which is lowest.", "r²SCAN+U can choose the wrong magnetic order, or give one to a crystal that really has none."], "caution": "Some of these results are doubtful; see the notes after them.", "structure": {"cell": {"a": 4.996, "c": 8.608}, "sites": [["Mg", "2c", "1/3", "2/3", 0.25], ["Fe", "2b", 0, 0, 0], ["Ir", "2d", "2/3", "1/3", 0.25], ["O", "12i", 0.0205, 0.3509, 0.6265]], "relaxed_in": "r²SCAN+U (U = 2.5 eV on Fe)", "starting_structure": "a calculated one from the Alexandria database"}, "values": {"plasma_frequency_eV": 1.47, "rms_fermi_velocity_1e5_m_per_s": 1.73, "resistivity_times_mean_free_path_1e-16_ohm_m2": 42.2, "lowest_plasma_frequency_eV": 1.45, "highest_plasma_frequency_eV": 1.51, "resistivity_times_mean_free_path_along_best_axis_1e-16_ohm_m2": 38.3, "resistivity_times_mean_free_path_along_worst_axis_1e-16_ohm_m2": 44.5, "spin_polarisation_of_current_percent": -82}, "ground_state": {"method": "r²SCAN+U", "program": "dft", "energy_above_hull_meV_per_atom": 122, "magnetic_order": "ferrimagnetic"}, "notes_on_the_results": {"notes": ["The plasma frequency is 1.45 eV in the ab plane and 1.51 along c, with a root mean square of 1.47.", "The resistivity times λ is 44.5 × 10⁻¹⁶ Ω m² in the ab plane and 38.3 along c, with a harmonic mean of 42.2.", "The mean plasma frequency is 0.44 eV for the majority spin and 1.40 eV for the minority spin, which add in squares. In these sums the two spins have 0.02 and 0.27 states per eV and atom, with root-mean-square velocities of 2.02 and 1.71 × 10⁵ m/s. With one relaxation time, the current's spin polarisation is 82%, in favour of the minority spin.", "In this method it has few carriers, whose number rests on a slight overlap of the bands, so these figures are only rough.", "The remaining notes are on the crystal's structure and ground state.", "The crystal comes out as a metal with its U, which suits insulators: a U favours moments, and an order of charges or orbitals that would open a gap can be missed.", "Spin–orbit coupling takes the ground state's density of states at the Fermi level from 0.28 to 0.35 per eV per atom."]}, "run_times": {"this_property": ["r²SCAN+U single point with band energies, 5 runs (18 atoms, 600 k-points, spin-polarised): from 24 s (bands at 72 k-points) to 48 s (bands at 320 k-points) on 16 vCPUs (AMD EPYC), summing to 3.2 min.", "BoltzTraP2, band interpolation and Boltzmann transport, 3 runs (18 atoms): from 5 s (10 bands, 140 irreducible k-points) to 6 s (10 bands, 390 irreducible k-points) on 4 vCPUs (AMD EPYC), summing to 17 s.", "Together these used 53 vCPU-minutes."]}}